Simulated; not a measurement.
{"reaction": "ZnHEt → Zn + C2H6", "what": "Reductive elimination of H–Et from ethylhydridozinc, in the gas", "ligands": {"Et": "ethyl"}, "about": "Each species is calculated as one uncharged molecule in vacuum, in its lowest form found, whatever its form in a real solid, liquid or vapour. Molecules are chosen to fill series, and some have never been made.", "series": ["Reductive elimination of H–Et from MHEt, in the gas", "Reductive elimination of H–X from ZnHX, in the gas"], "method": {"program": "The DFT code, in Gaussian basis sets, with all electrons and scalar relativity (X2C).", "structures": "Shapes, conformers and spins were searched with the learned potential OrbMol-v2. The lowest few of each spin were then relaxed in PBE0-D3(BJ), which also gave the harmonic vibrations. That used x2c-TZVPPall on C and H, and the energies' basis on other atoms.", "energies": "Single points on those structures, each with a search for lower electronic states, in x2c-TZVPPall (quadruple zeta from K on) with added diffuse functions, and with no counterpoise correction. Open shells are unrestricted, and so is a singlet where that lowers it. Each species has the spin that is lowest in ωB97M-V, which is the main method. ωB97M(2) is a double hybrid.", "CCSD(T)": "On restricted Hartree–Fock orbitals, in x2c-TZVPPall, plus MP2's change on going to x2c-QZVPPall with added diffuse functions. Hf to Hg instead have cc-pwCVTZ-PP and cc-pwCVQZ-PP, with core potentials. The valence is correlated, with any shells just under it, and the rest is frozen. It isn't extrapolated to a complete basis.", "thermal_terms": "An ideal gas at 1 bar, of rigid rotors with PBE0-D3(BJ)'s unscaled harmonic vibrations. The entropy of modes under about 100 cm⁻¹ is damped by Grimme's formula. Only one conformer counts, so entropies and free energies of floppy molecules are rough. All the methods share these terms, and the spin–orbit shift.", "charges_and_bond_orders": "Intrinsic charges and spin populations come from the DFT code's own form of intrinsic atomic orbitals, and bond orders are Wiberg–Mayer indices in similar orbitals.", "spin_orbit_coupling": "Only degenerate radicals' first-order lowering is counted, from their PBE0 orbitals, or for a free atom from the DFT code's built-in PBE atom."}, "check_against_measurements": "This reaction counts as unchecked, as the check had too few cases like it. On 16 measured enthalpies of reductive elimination (of H2, CH4, SiH4 or a halogen, mostly from groups 13 and 14), ωB97M-V is off by a mean of 11 kJ/mol (3.7%), and passes the marks that were set beforehand.", "check_of_the_search": "Of 139 random reactions that were searched again, with 2.5 times the effort and other random starts, 0 of 263 species and 2 of 32 saddles came out over 4 kJ/mol lower. The largest fall in a barrier was 41 kJ/mol (13%). The reaction enthalpies moved by a mean of 0.1 kJ/mol (0.04%). That leaves out 1 whose repeat hadn't ended.", "products_less_reactants": {"enthalpy_at_298_K_kJ_per_mol": {"ωB97M-V": -47.3, "PBE0-D3(BJ)": -46.0, "r²SCAN-D4": -31.1, "ωB97M(2)": -44.6, "CCSD(T)": -36.2}, "agreement": "The 5 values agree on its sign. They span 16 kJ/mol, or 34% of ωB97M-V's.", "its_parts_kJ_per_mol": {"ωB97M-V electronic energy": -60.2, "spin–orbit shift": 0.0, "PBE0-D3(BJ) zero-point energy": 10.6, "heating to 298 K": 2.3}, "PBE0-D3(BJ)_entropy_at_298_K_J_per_mol_K": 91, "ωB97M-V_Gibbs_energy_at_1_bar_kJ_per_mol": {"298 K": -75, "500 K": -93, "700 K": -110}, "D3(BJ)_dispersion's_part_of_PBE0's_value_kJ_per_mol": 4.9}, "barrier": {"path": "One step, in the reactant's spin, in which a hydrogen moves from the centre to the ligand, which leaves. No other mechanism was searched, and one may be faster.", "no_result": "The learned potential OrbMol-v2 found a saddle point, but neither PBE0-D3(BJ) nor ωB97M-V gave one from it that joins these reactants and products. That doesn't show that there is none."}, "species": [{"species": "ZnHEt", "name": "ethylhydridozinc", "formula": "C2H6Zn", "spin": "singlet", "starts_relaxed": {"by the learned potential": 24, "by DFT, until clearly higher": 1}, "in_PBE0-D3(BJ)": {"bonds_to_the_centre": [{"ligand": "H", "count": 1, "distances_Å": {"Zn–H": 1.529}, "bond_order": 0.54, "relaxed_force_constant_N_per_m": 216, "ligand's_intrinsic_charge_e": -0.52}, {"ligand": "Et", "count": 1, "distances_Å": {"Zn–C": 1.939}, "bond_order": 0.51, "relaxed_force_constant_N_per_m": 220, "ligand's_intrinsic_charge_e": -0.57}], "angles_degrees": {"C–Zn–H": [180]}, "centre's_charge_e": {"intrinsic": 1.08, "Bader": 0.76}, "dipole_moment_D": 0.6, "highest_filled_level_eV": -7.08, "orbital_gap_eV": 6.6, "zero_point_energy_kJ_per_mol": 185.5, "entropy_at_298_K_J_per_mol_K": 297, "strongest_harmonic_infrared_bands_[cm⁻¹,km/mol]": [[472, 50], [646, 55], [1926, 260], [3028, 72], [3106, 40]], "atoms_Å": "Zn 0.000 0.000 0.000; H -0.446 -0.540 -1.359; C 0.529 -0.326 2.872; C 0.563 0.684 1.725; H -0.475 -0.725 3.036; H 1.184 -1.180 2.685; H 0.851 0.121 3.818; H 1.575 1.088 1.614; H -0.069 1.546 1.967"}}, {"species": "Zn", "name": "zinc atom", "formula": "Zn", "spin": "singlet", "spins_tried": ["singlet", "triplet"], "in_PBE0-D3(BJ)": {"dipole_moment_D": 0.0, "highest_filled_level_eV": -6.69, "orbital_gap_eV": 6.14, "zero_point_energy_kJ_per_mol": 0.0, "entropy_at_298_K_J_per_mol_K": 161, "atoms_Å": "Zn 0.000 0.000 0.000"}}, {"species": "C2H6", "name": "ethane", "formula": "C2H6", "smiles": "CC", "spin": "singlet"}], "run_times": ["search over shapes, conformers and spins, with the learned potential OrbMol-v2, 2 runs (8 to 9 atoms): 12 to 31 s each on 4 vCPUs (AMD EPYC, Intel Xeon).", "PBE0-D3(BJ) relaxations and vibrations, in the DFT code, 3 runs (1 to 9 atoms): 7 to 32 s each on 4 vCPUs (AMD EPYC).", "single points in four functionals, with PBE0's charges and bond orders, in the DFT code, 3 runs (1 to 9 atoms): 11 to 50 s each on 4 vCPUs (AMD EPYC).", "CCSD(T) in a triple-zeta basis, and MP2 in a quadruple-zeta one, in the DFT code (9 atoms): 20 s on 8 vCPUs (AMD EPYC).", "CCSD(T) in a triple-zeta basis, and MP2 in a quadruple-zeta one, in the DFT code, 2 runs (1 to 8 atoms): 3 to 8 s each on 4 vCPUs (AMD EPYC).", "search for the saddle point, with the learned potential OrbMol-v2 (9 atoms): 76 s on 4 vCPUs (AMD EPYC).", "PBE0-D3(BJ) saddle search and vibrations, in the DFT code (9 atoms): 142 s on 4 vCPUs (AMD EPYC).", "ωB97M-V saddle search, relaxations and vibrations, in the DFT code (9 atoms): 388 s on 4 vCPUs (AMD EPYC)."]}